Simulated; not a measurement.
{"formula": "CaRu2Ge2", "space_group": "I4/mmm", "property": "Bader charges", "method": {"name": "r²SCAN, with Bader's analysis of the density", "program": "our DFT code", "known_error": "In our tests on over 100 crystals, our DFT code's and VASP's mean charges of an element differed by 0.01 e in the median, and by about 0.3 e at most, in perchlorates, where our DFT code's match a calculation with all the electrons."}, "notes": ["A Bader charge is not an oxidation state: in a salt it's usually smaller, and in an alloy it also counts how the atoms share the space.", "Our own script averages the atoms' charges, and gives any maximum of the density on a bond between two like atoms of a non-metal or metalloid to those atoms.", "Electrons between the atoms, as in an electride, count as an atom's unless the density has a maximum there."], "caution": "The crystal's structure or ground state is in some doubt; see the notes after the results.", "values": {"mean_charges_e": {"Ca": 1.44, "Ru": -0.57, "Ge": -0.15}, "mean_basin_volumes_Å3": {"Ca": 13.5, "Ru": 20.1, "Ge": 18.2}}, "structure": {"cell": {"a": 4.259, "c": 9.948}, "sites": [["Ca", "2a", 0, 0, 0], ["Ru", "4d", 0, 0.5, 0.25], ["Ge", "4e", 0, 0, 0.3662]], "relaxed_in": "r²SCAN", "starting_structure": "a calculated one from the Materials Project"}, "ground_state": {"method": "r²SCAN", "program": "our DFT code", "energy_above_hull_meV_per_atom": 0, "magnetic_order": "none"}, "notes_on_the_results": {"notes": ["The remaining notes are on the crystal's structure and ground state.", "Learned potentials relaxed some other structures of this formula and put them higher, and DFT didn't calculate them, so one may still be lower."]}, "run_times": {"this_property": ["Our DFT code, r²SCAN single point with Bader charges (5 atoms, 972 k-points): 12 s on 4 vCPUs (Intel Xeon)."]}}